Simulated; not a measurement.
{"formula": "BaY2GeN4", "space_group": "Cmcm", "property": "phonon spectrum", "method": {"name": "harmonic phonons by finite displacements in r²SCAN", "program": "The DFT code for the forces and phonopy 4.13 for the interpolation, with our own scripts for the force constants and sums", "known_error": "In our tests of r²SCAN on insulators without moments, the highest optical frequency at Γ, without any longitudinal shift, was typically 1.3% from the measured one (91 crystals) and the entropy at 298 K 1.2% (62), with nine in ten within about 6 and 4%, but one soft polar mode was 30% too low."}, "notes": ["The force constants are from frozen waves at 6 distinct wavevectors, on a superlattice that is at least 6 Å across.", "The LO–TO splitting is from Born charges and ε∞ found by perturbation theory with r²SCAN.", "The optical frequencies at Γ are without the shift of the longitudinal modes.", "On a superlattice under 10 Å across the displacements may be off by 5% or more, since it has few of the long waves on which they rest.", "The sums over the modes are given whether or not the crystal survives to each temperature, and leave out anharmonicity and thermal expansion.", "An instability between the calculated wavevectors could be missed, as could a weak one to a uniform strain.", "The Debye temperature is that of a Debye spectrum with the same mean frequency, and can lie far from the usual one, which rests on the sound waves.", "The dispersion's lines are in the reciprocal axes of the conventional cell, and run from Γ up to the wave that doubles the primitive cell. A point with * is interpolated, which is least sure for the lowest branches, and can make a real mode imaginary. At ζ = 0 the longitudinal modes have their shift for that direction. On a superlattice under 10 Å across, a low mode with * can be off by half or more, as one was in our test of HfVGe.", "Wavevectors q are in the reciprocal axes of the conventional cell. After ≡ comes the shortest equivalent one.", "The remaining notes are on the crystal's structure and ground state.", "The gap in r²SCAN is typically 20 to 30% too narrow, by our tests."], "structure": {"cell": {"a": 3.433, "b": 12.198, "c": 11.83}, "sites": [["Ba", "4c", 0, 0.0904, 0.25], ["Y", "8f", 0, 0.3692, 0.0396], ["Ge", "4c", 0, 0.819, 0.25], ["N", "4a", 0, 0, 0], ["N", "4c", 0, 0.4054, 0.25], ["N", "8f", 0, 0.2576, 0.6176]], "relaxed_in": "r²SCAN", "starting_structure": "a calculated one from the Alexandria database"}, "values": {"has_imaginary_modes": false, "highest_frequency_cm-1": 809, "optical_frequencies_at_gamma_cm-1": [73, 76, 83, 91, 95, 102, 103, 112, 120, 143, 163, 165, 166, 166, 175, 195, 218, 224, 227, 251, 263, 279, 281, 288, 293, 298, 310, 315, 315, 354, 355, 393, 408, 415, 419, 420, 470, 472, 478, 512, 514, 714, 776, 787, 788], "highest_longitudinal_frequency_at_gamma_cm-1": 809, "frequencies_at_zone_boundary_cm-1": {"q = (0, 0, 1/2)": [46, 46, 51, 51, 84, 84, 93, 93, 104, 104, 121, 121, 135, 135, 165, 165, 175, 175, 205, 205, 237, 237, 254, 254, 280, 280, 280, 280, 312, 312, 351, 351, 354, 354, 405, 405, 417, 417, 463, 463, 472, 472, 524, 524, 780, 780, 791, 791], "q = (1/2, 1/2, 0)": [59, 72, 94, 98, 129, 136, 138, 139, 145, 156, 160, 168, 187, 187, 203, 218, 224, 225, 227, 228, 234, 246, 263, 270, 275, 276, 323, 331, 339, 349, 356, 357, 369, 372, 393, 398, 425, 460, 466, 473, 488, 507, 521, 533, 724, 727, 744, 745], "q = (1/2, 1/2, 1/2)": [67, 67, 96, 96, 131, 131, 139, 139, 148, 148, 166, 166, 191, 191, 209, 209, 221, 221, 231, 231, 248, 248, 258, 258, 273, 273, 337, 337, 340, 340, 353, 353, 370, 370, 397, 397, 438, 438, 471, 471, 499, 499, 529, 529, 726, 726, 744, 744], "q = (1, 0, 0) ≡ (0, 1, 0)": [70, 71, 73, 77, 92, 102, 108, 116, 122, 124, 124, 127, 130, 166, 167, 169, 173, 178, 208, 211, 216, 239, 245, 265, 270, 281, 289, 292, 299, 308, 312, 330, 354, 358, 364, 400, 411, 411, 415, 456, 515, 533, 539, 569, 721, 770, 774, 794], "q = (1, 0, 1/2) ≡ (0, 1, 1/2)": [73, 73, 81, 81, 95, 95, 105, 105, 124, 124, 127, 127, 156, 156, 166, 166, 179, 179, 196, 196, 221, 221, 262, 262, 283, 283, 290, 290, 310, 310, 310, 310, 356, 356, 380, 380, 413, 413, 434, 434, 522, 522, 554, 554, 752, 752, 782, 782]}, "dispersion_cm-1": {"(ζ, 0, 0)": {"ζ = 0": [0, 0, 0, 73, 76, 83, 92, 95, 102, 103, 112, 120, 143, 163, 166, 166, 168, 175, 195, 218, 224, 227, 251, 263, 281, 288, 293, 298, 310, 315, 315, 354, 354, 393, 398, 408, 419, 420, 470, 472, 478, 512, 514, 581, 714, 776, 787, 788], "ζ = 1/2*": [59, 72, 94, 97, 127, 136, 138, 138, 144, 157, 162, 167, 190, 193, 199, 217, 223, 226, 227, 229, 230, 247, 258, 273, 275, 281, 324, 328, 343, 346, 356, 361, 367, 371, 392, 399, 424, 460, 468, 479, 486, 492, 521, 541, 723, 729, 741, 748], "ζ = 1": [70, 71, 73, 77, 92, 102, 108, 116, 122, 124, 124, 127, 130, 166, 167, 169, 173, 178, 208, 211, 216, 239, 245, 265, 270, 281, 289, 292, 299, 308, 312, 330, 354, 358, 364, 400, 411, 411, 415, 456, 515, 533, 539, 569, 721, 770, 774, 794]}, "(0, ζ, 0)": {"ζ = 0": [0, 0, 0, 73, 76, 83, 91, 95, 102, 103, 112, 120, 143, 163, 165, 166, 166, 175, 218, 224, 227, 234, 251, 263, 279, 281, 288, 298, 310, 315, 315, 317, 354, 355, 408, 415, 419, 420, 458, 472, 478, 507, 512, 574, 714, 776, 787, 809], "ζ = 1/2*": [45, 45, 74, 85, 87, 90, 95, 97, 110, 114, 120, 126, 138, 146, 165, 165, 166, 184, 215, 220, 225, 253, 254, 263, 271, 283, 285, 290, 303, 312, 313, 323, 354, 356, 382, 404, 413, 417, 432, 463, 499, 526, 527, 572, 718, 775, 779, 801], "ζ = 1": [70, 71, 73, 77, 92, 102, 108, 116, 122, 124, 124, 127, 130, 166, 167, 169, 173, 178, 208, 211, 216, 239, 245, 265, 270, 281, 289, 292, 299, 308, 312, 330, 354, 358, 364, 400, 411, 411, 415, 456, 515, 533, 539, 569, 721, 770, 774, 794]}, "(0, 0, ζ)": {"ζ = 0": [0, 0, 0, 73, 82, 83, 91, 95, 102, 112, 115, 120, 143, 163, 165, 166, 166, 175, 195, 218, 224, 227, 252, 263, 279, 281, 288, 293, 310, 315, 315, 354, 355, 372, 393, 415, 419, 420, 449, 470, 472, 478, 514, 532, 776, 787, 788, 791], "ζ = 1/4*": [23, 27, 47, 66, 67, 92, 94, 95, 97, 110, 115, 126, 141, 144, 165, 166, 169, 180, 198, 212, 230, 235, 246, 270, 276, 279, 281, 287, 311, 314, 330, 354, 355, 366, 397, 415, 416, 419, 454, 470, 472, 474, 517, 530, 777, 784, 790, 791], "ζ = 1/2": [46, 46, 51, 51, 84, 84, 93, 93, 104, 104, 121, 121, 135, 135, 165, 165, 175, 175, 205, 205, 237, 237, 254, 254, 280, 280, 280, 280, 312, 312, 351, 351, 354, 354, 405, 405, 417, 417, 463, 463, 472, 472, 524, 524, 780, 780, 791, 791]}}, "density_of_states": {"bin_width_cm-1": 50, "percent_of_modes": [0, 9, 14, 10, 13, 9, 8, 9, 7, 7, 4, 1, 0, 0, 4, 4, 0]}, "mean_frequency_cm-1": 308, "mean_frequency_by_element_cm-1": {"Ba": 103, "Y": 186, "Ge": 258, "N": 433}, "debye_temperature_of_the_mean_frequency_K": 591, "widest_gap_cm-1": 133, "branch_groups": [{"branches": 44, "range_cm-1": [0, 581], "kinetic_energy_percent": {"N": 46, "Y": 27, "Ba": 14, "Ge": 13}}, {"branches": 4, "range_cm-1": [714, 809], "kinetic_energy_percent": {"N": 92}}], "zero_point_energy_meV_per_atom": 57.3, "vibrational_free_energy_meV_per_atom": {"50 K": 57, "100 K": 55, "200 K": 44, "298 K": 25, "600 K": -72, "1000 K": -257}, "vibrational_entropy_J_per_K_mol_atoms": {"50 K": 1.5, "100 K": 5.9, "200 K": 15.1, "298 K": 22.5, "600 K": 38.0, "1000 K": 50.3}, "isochoric_heat_capacity_J_per_K_mol_atoms": {"50 K": 3.6, "100 K": 9.5, "200 K": 16.9, "298 K": 20.3, "600 K": 23.5, "1000 K": 24.4}, "isochoric_specific_heat_at_298_K_J_per_g_K": 0.365, "mean_on_site_force_constant_N_per_m": {"Ba": 102, "Y": 206, "Ge": 372, "N": 177}, "rms_displacement_along_one_axis_at_298_K_Å": {"Ba": 0.083, "Y": 0.061, "Ge": 0.058, "N": 0.077}, "rms_displacement_along_one_axis_at_0_K_Å": {"Ba": 0.037, "Y": 0.034, "Ge": 0.034, "N": 0.057}, "rms_displacement_by_axis_at_298_K_Å": {"Ba": {"a": 0.073, "b": 0.074, "c": 0.099}, "Y": {"a": 0.059, "b": 0.062, "c": 0.063}, "Ge": {"a": 0.063, "b": 0.058, "c": 0.052}, "N": {"a": 0.073, "b": 0.076, "c": 0.081}}}, "ground_state": {"method": "r²SCAN", "program": "dft", "energy_above_hull_meV_per_atom": 64, "magnetic_order": "none"}, "notes_on_the_results": {"notes": ["The zone's boundary is listed only where a wave doubles the cell. The softest mode there has 39% of its kinetic energy on Y, 33% on Ba, 16% on Ge and 12% on N, and moves the atoms mostly along b."]}, "run_times": {"this_property": ["r²SCAN single point (16 atoms, 96 k-points): 16 s on 4 vCPUs (AMD EPYC).", "r²SCAN single point, 70 runs: from 9 s (16 atoms, 96 k-points) to 38 s (32 atoms, 48 k-points) on 16 vCPUs, summing to 21 min.", "r²SCAN DFPT permittivity and Born charges with their ground state (16 atoms, 96 k-points, further k-points of its own for the field's response): 39 s on 16 vCPUs (AMD EPYC).", "phonopy, phonon spectrum and thermal properties from given force constants (16 atoms): 10 s on 4 vCPUs (Intel Xeon).", "phonopy, phonon density of states from given force constants (16 atoms): 5 s on 4 vCPUs (Intel Xeon).", "phonopy, phonon dispersion from given force constants (16 atoms): 1 s on 4 vCPUs (Intel Xeon).", "Together these used 5.9 vCPU-hours."]}}